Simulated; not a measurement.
{"formula": "TiNiRhCu", "space_group": "Pmmm", "property": "electric field gradients and quadrupole couplings", "method": {"name": "r²SCAN", "program": "our DFT code", "known_error": "In our tests on 74 crystals, 83 quadrupole couplings of various elements lay typically 10% from the measured ones, and within 25% four times in five, though small ones can be far off."}, "notes": ["The gradients are for atoms at rest. Vzz is the tensor's principal value of largest size. A coupling is the size of eQVzz/h, for the isotope's tabulated quadrupole moment Q (Stone, IAEA, INDC(NDS)-0833, 2021).", "The gradient at Ni is less sure than the known error says. In our repeats of gradients over 0.3 × 10²¹ V/m² that passed our other checks, our DFT code's and VASP's sizes differed by over a quarter at 17 of 48 sites of Ni and 12 of 44 of Ir, against 4% of all others."], "caution": "Some of these results are doubtful; see the notes after them.", "values": {"sites": {"Ti": {"Vzz_1e21_V_per_m2": 0.66, "asymmetry": 0.48, "isotope": "49Ti", "quadrupole_coupling_size_MHz": 3.92, "highest_NQR_line_MHz": 0.819}, "Ni": {"Vzz_1e21_V_per_m2": -3.64, "asymmetry": 0.82, "isotope": "61Ni", "quadrupole_coupling_size_MHz": 14.3, "highest_NQR_line_MHz": 7.89}, "Rh": {"Vzz_1e21_V_per_m2": -11.0, "asymmetry": 0.09}, "Cu": {"Vzz_1e21_V_per_m2": 2.78, "asymmetry": 0.68, "Vzz_axis": "along b", "isotope": "63Cu", "quadrupole_coupling_size_MHz": 14.8, "highest_NQR_line_MHz": 7.93}}}, "structure": {"cell": {"a": 3.458, "b": 3.734, "c": 3.903}, "sites": [["Ti", "1a", 0, 0, 0], ["Ni", "1d", 0.5, 0, 0.5], ["Rh", "1f", 0.5, 0.5, 0], ["Cu", "1g", 0, 0.5, 0.5]], "relaxed_in": "r²SCAN", "starting_structure": "a calculated one from the Alexandria database"}, "ground_state": {"method": "r²SCAN", "program": "our DFT code", "energy_above_hull_meV_per_atom": 23, "magnetic_order": "none"}, "notes_on_the_results": {"notes": ["By Löwdin's projections, Cu's d orbitals hold 9.68 electrons, and dxy + dx²−y² − (dxz + dyz)/2 − dz² is +0.02, with z along the axis of Vzz. These counts move charge from anions to cations, so they compare only between sites with like neighbours, and to about 0.03 electron. A positive imbalance makes Vzz more positive, but uneven p orbitals, which aren't counted, often outweigh it.", "At Ti, Ni and Rh, a coarser mesh of k-points may change the gradient by up to a quarter, or by 0.04 × 10²¹ V/m² where it is small.", "Where the asymmetry is near 1, Vzz's sign and axis say little."]}, "run_times": {"this_property": ["Our DFT code, r²SCAN single point with electric field gradients, 2 runs (4 atoms): 17 s (7,616 k-points) and 39 s (19,320 k-points) on 16 vCPUs.", "Our DFT code, r²SCAN single point (4 atoms, 4,056 k-points): 51 s on 4 vCPUs (AMD EPYC).", "Together these used 18 vCPU-minutes."]}}